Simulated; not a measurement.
{"formula": "TaNbGe4", "space_group": "C2/m", "property": "electric field gradients and quadrupole couplings", "method": {"name": "r²SCAN", "program": "dft", "known_error": "In our tests on 74 crystals, 83 quadrupole couplings of various elements lay typically 10% from the measured ones, and within 25% four times in five, though small ones can be far off."}, "notes": ["The gradients are for atoms at rest. Vzz is the tensor's principal value of largest size. A coupling is the size of eQVzz/h, for the isotope's tabulated quadrupole moment Q (Stone, IAEA, INDC(NDS)-0833, 2021). A site's number counts its element's sites in the structure's order.", "Spin–orbit coupling is left out, which can move the gradients at and beside Ta. In our tests it moved some heavy elements' by next to nothing, and Bi's in Bi₂Se₃ by over half."], "caution": "Some of these results are doubtful; see the notes after them.", "values": {"sites": {"Ta": {"Vzz_1e21_V_per_m2": 4.37, "asymmetry": 0.07, "isotope": "181Ta", "quadrupole_coupling_size_MHz": 335, "highest_NQR_line_MHz": 71.8}, "Nb": {"Vzz_1e21_V_per_m2": 2.17, "asymmetry": 0.06, "Vzz_axis": "towards a neighbouring Ge", "isotope": "93Nb", "quadrupole_coupling_size_MHz": 16.8, "highest_NQR_line_MHz": 2.8}, "Ge1": {"Vzz_1e21_V_per_m2": 0.58, "asymmetry": 0.12, "isotope": "73Ge", "quadrupole_coupling_size_MHz": 2.75, "highest_NQR_line_MHz": 0.458}, "Ge2": {"Vzz_1e21_V_per_m2": 0.68, "asymmetry": 0.03, "isotope": "73Ge", "quadrupole_coupling_size_MHz": 3.21, "highest_NQR_line_MHz": 0.535}}}, "structure": {"cell": {"a": 9.132, "b": 3.382, "c": 6.765, "beta": 111.74}, "sites": [["Ta", "2a", 0, 0, 0], ["Nb", "2c", 0, 0, 0.5], ["Ge", "4i", 0.3361, 0, 0.1683], ["Ge", "4i", 0.3363, 0, 0.6679]], "relaxed_in": "r²SCAN", "starting_structure": "a calculated one from the Alexandria database"}, "ground_state": {"method": "r²SCAN", "program": "dft", "energy_above_hull_meV_per_atom": 81, "magnetic_order": "none"}, "notes_on_the_results": {"notes": ["By Löwdin's projections, Nb's d orbitals hold 4.45 electrons, and dxy + dx²−y² − (dxz + dyz)/2 − dz² is +0.06, with z along the axis of Vzz. These counts move charge from anions to cations, so they compare only between sites with like neighbours, and to about 0.03 electron. A positive imbalance makes Vzz more positive, but uneven p orbitals, which aren't counted, often outweigh it.", "At Ta, Ge1 and Ge2, a coarser mesh of k-points may change the gradient by up to a quarter, or by 0.04 × 10²¹ V/m² where it is small."]}, "run_times": {"this_property": ["r²SCAN single point with electric field gradients, 2 runs (6 atoms): 11 s (1,920 k-points) and 25 s (4,500 k-points) on 16 vCPUs (AMD EPYC).", "r²SCAN single point (6 atoms, 972 k-points): 34 s on 4 vCPUs (AMD EPYC).", "Together these used 12 vCPU-minutes."]}}